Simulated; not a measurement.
{"formula": "NaPuVF6", "space_group": "P-31c", "property": "effective masses", "method": {"name": "r²SCAN+U without spin–orbit coupling or phonons, as the bare bands' conductivity masses, averaged over each edge's carriers at 300 K", "program": "The DFT code and BoltzTraP2 26.3.1", "known_error": "Our tests don't cover masses that fail their checks, or that are from a gap under 0.1 eV."}, "notes": ["Values are capped at 50 mₑ. A heavier mass is only rough, and the interpolation's noise can make it far too light.", "These masses can depend strongly on the U, and with the same U two codes differed by a quarter in one of our tests. Real carriers in such a crystal may hop as small polarons, which are left out.", "In reality an actinide's 5f bands are much changed by spin–orbit coupling and by correlation, which are left out, so the figures for any edge that is made of them are only a rough guide.", "The remaining notes are on the crystal's structure and ground state.", "A partly filled 5f shell has several states in r²SCAN, and a calculation can end in one that is up to 0.1 eV per atom above the lowest, with another gap and another ranking of the magnetic orders.", "r²SCAN puts the filled 5f levels of plutonium too high and the empty ones too low, so the real gap may be much wider than r²SCAN's, as it was by 1.5 to 2 eV in our tests of three dioxides.", "r²SCAN+U can choose the wrong magnetic order, or give one to a crystal that really has none."], "caution": "Some of these results are doubtful; see the notes after them.", "structure": {"cell": {"a": 5.489, "c": 10.192}, "sites": [["Na", "2c", "1/3", "2/3", 0.25], ["Pu", "2b", 0, 0, 0], ["V", "2d", "2/3", "1/3", 0.25], ["F", "12i", 0.0244, 0.3514, 0.6342]], "relaxed_in": "r²SCAN+U (U = 1 eV on V)", "starting_structure": "a calculated one from the Alexandria database"}, "values": {"electron_mass_mₑ": null, "hole_mass_mₑ": null}, "ground_state": {"method": "r²SCAN+U", "program": "dft", "energy_above_hull_meV_per_atom": 70, "magnetic_order": "ferromagnetic", "kind_of_order_is_decided_in_this_method": false}, "notes_on_the_results": {"notes": ["Carrier masses, by BoltzTraP2 on the DFT code's bands in r²SCAN+U without spin–orbit coupling, whose gap is 1.03 eV. They are averaged over the carriers in all of a band edge's valleys at 300 K, with one relaxation time, and over magnetic domains. The figures in these notes are only a guide, and aren't given as values.", "Electrons, whose edge lies at M: 70 mₑ in the ab plane and 52 along c, with a harmonic mean of 63. Their density-of-states mass, that of one band with both spins which would hold as many carriers as all their valleys do, is 28.3 mₑ. At the edge's own wavevector, the next band of its spin lies 0.04 eV higher. Among the states within 0.1 eV of the edge, that vertical distance falls to zero. The other spin's edge lies about 1.58 eV higher.", "Holes, whose edge lies at M: 13.1 mₑ in the ab plane and 11.8 along c, with a harmonic mean of 12.6. Their density-of-states mass, that of one band with both spins which would hold as many carriers as all their valleys do, is 5.74 mₑ. At the edge's own wavevector, the next band of its spin lies 0.10 eV lower. Among the states within 0.1 eV of the edge, that vertical distance falls to zero. The other spin's edge lies about 5.31 eV lower.", "These masses aren't settled, since they fail our usual checks: the electrons' interpolated slopes are too far from the calculated ones.", "The remaining notes are on the crystal's structure and ground state.", "The ground state's moments on plutonium are the spins alone, without the orbital moments that spin–orbit coupling brings. The real moments on plutonium, and their order, may be quite different, or they may vanish.", "A distortion to a lower symmetry strains the crystal by up to 1.0% and shifts atoms by up to 0.03 Å, which is averaged out in the structure that is given."]}, "run_times": {"this_property": ["r²SCAN+U single point with band energies, 6 runs (18 atoms, 168 k-points, spin-polarised): from 45 s (bands at 19 k-points) to 2.1 min (bands at 320 k-points) on 16 vCPUs, summing to 8.3 min.", "BoltzTraP2, band interpolation and Boltzmann transport (18 atoms, 12 bands, 192 irreducible k-points): 7 s on 4 vCPUs (AMD EPYC).", "Together these used 2.2 vCPU-hours."]}}